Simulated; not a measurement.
{"formula": "Sc2Ni9Al", "space_group": "P4/mmm", "property": "magnetocrystalline anisotropy and orbital moments", "method": {"name": "r²SCAN with spin–orbit coupling, in the projected form, by second variation, summed by tetrahedra, without the spins' canting", "program": "dft", "known_error": "On 20 ferromagnetic metals in our tests, given their measured structures and orders, it had the measured easy direction for 16 and the anisotropy constant within a factor of two for 10, but another order can reverse its sign. r²SCAN has no unique form for spins that can tilt. On 60 random magnets with small cells, in the DFT code but with smearing, older PAW data and coarser k-meshes, the spin–orbit part in its multicollinear form, which we trust less, differed from the projected form's by a median of 21%, and had the other sign for 6."}, "notes": ["The anisotropy is for 0 K, and includes the dipolar energy. We haven't tested the orbital moments against measurements.", "An element's sites are numbered as they come in the structure."], "caution": "The crystal's structure or ground state is in some doubt; see the notes after the results.", "values": {"anisotropy_constant_MJ_per_m3": 0.057, "anisotropy_energy_meV_per_magnetic_atom": 0.0056, "easy_axis": "c", "direction_is_clear_of_the_k_point_error": true, "spin_magnetisation_T": 0.18, "orbital_moments_μB": {"spins along c": {"Ni1": 0.026, "Ni2": 0.019, "Ni3": 0.015, "Ni4": 0.023}, "spins along a": {"Ni1": 0.028, "Ni2": 0.018, "Ni3": 0.018, "Ni4": 0.019}}}, "structure": {"cell": {"a": 3.64, "c": 10.784}, "sites": [["Sc", "2g", 0, 0, 0.3283], ["Ni", "1c", 0.5, 0.5, 0], ["Ni", "2e", 0, 0.5, 0.5], ["Ni", "2h", 0.5, 0.5, 0.3274], ["Ni", "4i", 0, 0.5, 0.1546], ["Al", "1a", 0, 0, 0]], "relaxed_in": "r²SCAN", "starting_structure": "a calculated one from the Alexandria database"}, "ground_state": {"method": "r²SCAN", "program": "dft", "energy_above_hull_meV_per_atom": 25, "magnetic_order": "ferromagnetic"}, "notes_on_the_results": {"notes": ["Spin–orbit coupling is added to the collinear state by second variation. In r²SCAN the spin moments within atomic spheres are Sc −0.09, Ni1 0.44, Ni2 0.29, Ni3 0.27, Ni4 0.34, Al −0.03 μB.", "The easy axis is c. Spins at right angles to it, along a, cost 0.0056 meV per magnetic atom more, so K = 0.057 MJ/m³, to within about 0.015 from the k-points and how they are summed.", "In meV per magnetic atom, the energy along a less that along c is made of +0.0051 from spin–orbit coupling in second variation with smearing, +0.0006 from removing the smearing and −0.0001 from the dipolar fields between the atoms (without a sample's shape). Half the change in each element's spin–orbit energy is Sc +0.0002, Ni +0.0049, Al +0.0000. That splits what two elements cause together equally between them, and would add up to the first part if second order were exact.", "Orbital moments are means over a site's atoms, projected on orthogonalised (Löwdin) atomic orbitals, in second variation, and positive where parallel to the atom's spin.", "The anisotropy field 2|K|/M would be 0.81 T and the hardness 1.51, but no field, magnetic hardness or energy product is given as a value where μ₀M is under 0.2 T.", "The dipolar part is summed over the spin density of the run without spin–orbit coupling. It leaves out each atom's field on itself, taking an atom to be all the points that lie nearest to it.", "In its projected form, r²SCAN sees the spin density only along the direction that is being tested, so a tilt of the spins away from that direction has no exchange field. Symmetry lets the spins cant when they lie along some of these directions. The projected form leaves out the energy of that canting, which can exceed the whole anisotropy, and reverse its sign.", "The finest k-mesh has 2,304 points. The directions' energies are summed on it by tetrahedra, which have no smearing but converge more slowly with the k-mesh. The density, the spin and orbital moments and the elements' shares have a Gaussian smearing of 0.1 eV. The PAW data and the cutoff, of 528 eV, are the defaults of the DFT code.", "The remaining notes are on the crystal's structure and ground state.", "DFT often gives a metal weak moments that the real one lacks, so this one's may not be real."]}, "run_times": {"this_property": ["r²SCAN single point (12 atoms, 288 k-points, spin-polarised): 31 s on 4 vCPUs (Intel Xeon).", "NumPy and SciPy, dipolar sum over the spin density: 7 s on 4 vCPUs (Intel Xeon).", "r²SCAN single point with force-theorem magnetic anisotropy, continued from the converged state (12 atoms, 288 k-points, 2,304-point k-mesh for the non-self-consistent bands, spin-polarised): 4.2 min on 4 vCPUs (Intel Xeon).", "Together these used 19 vCPU-minutes."]}}